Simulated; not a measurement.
{"formula": "Li2CuO2", "space_group": "C2/m", "property": "infrared spectrum", "method": {"name": "r²SCAN, from the harmonic vibrations at Γ and the Born charges, with those charges from Berry phases, and with the electronic permittivity in HSE06", "program": "dft", "known_error": "In our tests of r²SCAN on 200 measured infrared and Raman lines of 41 crystals, half of the frequencies were within 1.6% and nine in ten within 7%, soft ones worst, but no intensity was compared with a measurement; none of those tests was on a magnet."}, "notes": ["In our tests HSE06's electronic permittivity was 5% below the measured one in MnO, and 7 to 25% below PBEsol+U's in four oxides.", "By symmetry, the optical modes are 4Ag + 2Bg, seen in Raman spectra alone; and 2Au + 4Bu, seen in infrared spectra alone.", "Only a few kinds of bond are examined in naming a mode's motion, so it may also stretch others.", "The magnetic order has less symmetry than the atoms, and the modes are averaged over its domains, so any splitting that it causes is left out.", "The lines are at their harmonic, transverse frequencies. Stability away from Γ wasn't calculated. Intensities are areas, averaged over directions and for a mole of the formula as it's written. A relative one has the largest as 100, and is null where symmetry forbids the line. Brackets give the direction of the field that is absorbed. Only the main shares of the kinetic energy are given.", "The remaining notes are on the crystal's structure and ground state.", "A real form can lie above another if it is made at high pressure or temperature. DFT can also misrank two forms, as r²SCAN puts rutile above anatase, and hcp Co above bcc.", "r²SCAN binds monovalent Cu in oxides too weakly against divalent Cu and the metal, by about 0.1 eV for each Cu atom in our test against measurement. So it makes Cu₂O unstable against CuO and Cu, though the real one is stable.", "r²SCAN can choose the wrong magnetic order, or give one to a crystal that really has none."], "caution": "Some of these results are doubtful; see the notes after them.", "structure": {"cell": {"a": 6.322, "b": 2.822, "c": 5.256, "beta": 103.1}, "sites": [["Li", "4i", 0.3272, 0, 0.3573], ["Cu", "2a", 0, 0, 0], ["O", "4i", 0.3936, 0, 0.7441]], "relaxed_in": "r²SCAN", "starting_structure": "a calculated one from the Materials Project"}, "values": {"infrared_active_lines": 6, "strongest_line_cm-1": 476, "its_intensity_km_per_mol": 856, "total_intensity_km_per_mol": 2357, "highest_polar_longitudinal_frequency_cm-1": 719, "lines": [{"frequency_cm-1": 251, "symmetry": "Bu (⊥ b)", "relative_intensity": 3, "raman_active": false, "kinetic_energy": "Cu 42%, O 41%, Li 17%"}, {"frequency_cm-1": 257, "symmetry": "Ag", "relative_intensity": null, "raman_active": true, "kinetic_energy": "O 92%"}, {"frequency_cm-1": 284, "symmetry": "Bg", "relative_intensity": null, "raman_active": true, "kinetic_energy": "O 53%, Li 47%"}, {"frequency_cm-1": 292, "symmetry": "Au (∥ b)", "relative_intensity": 2, "raman_active": false, "kinetic_energy": "Li 72%, Cu 26%"}, {"frequency_cm-1": 404, "symmetry": "Bg", "relative_intensity": null, "raman_active": true, "kinetic_energy": "Li 53%, O 47%", "motion": "stretches Li–O"}, {"frequency_cm-1": 447, "symmetry": "Bu (⊥ b)", "relative_intensity": 30, "raman_active": false, "kinetic_energy": "Li 75%, Cu 19%"}, {"frequency_cm-1": 465, "symmetry": "Bu (⊥ b)", "relative_intensity": 59, "raman_active": false, "kinetic_energy": "O 59%, Cu 22%, Li 18%", "motion": "stretches Cu–O and Li–O"}, {"frequency_cm-1": 476, "symmetry": "Au (∥ b)", "relative_intensity": 100, "raman_active": false, "kinetic_energy": "O 68%, Cu 16%, Li 16%", "motion": "stretches Cu–O and Li–O"}, {"frequency_cm-1": 496, "symmetry": "Bu (⊥ b)", "relative_intensity": 81, "raman_active": false, "kinetic_energy": "Li 65%, O 35%", "motion": "stretches Li–O"}, {"frequency_cm-1": 500, "symmetry": "Ag", "relative_intensity": null, "raman_active": true, "kinetic_energy": "Li 82%, O 18%", "motion": "stretches Li–O"}, {"frequency_cm-1": 545, "symmetry": "Ag", "relative_intensity": null, "raman_active": true, "kinetic_energy": "Li 79%, O 21%", "motion": "stretches Li–O"}, {"frequency_cm-1": 591, "symmetry": "Ag", "relative_intensity": null, "raman_active": true, "kinetic_energy": "O 69%, Li 31%"}]}, "ground_state": {"method": "r²SCAN", "program": "dft", "energy_above_hull_meV_per_atom": 31, "magnetic_order": "antiferromagnetic"}, "notes_on_the_results": {"notes": ["The second strongest line, at 496 cm⁻¹, is 81% as strong as the strongest, so a small error could make them change places.", "The Born charges, as means over directions and each element's atoms, are 1.07 for Li, 1.52 for Cu and −1.83 for O. A line's dipole needn't follow from the mean Born charges, since their principal values run from 0.76 to 2.42 for Cu and from −2.13 to −1.42 for O.", "The remaining notes are on the crystal's structure and ground state.", "The crystal lies 31 meV per atom above another structure of this formula, a measured one (COD 1006072) in space group Immm.", "A non-collinear magnetic order, of which none was calculated, is likely to be lower.", "Without a U, the gap in r²SCAN of a compound with moments on an open d shell can be several times too narrow."]}, "run_times": {"this_property": ["r²SCAN finite-difference Γ-point phonons with their ground state (20 atoms, 96 k-points, spin-polarised): 10 min on 16 vCPUs (Intel Xeon).", "r²SCAN single point with Berry-phase polarisation, 31 runs (20 atoms, 162 k-points, spin-polarised): 15 to 56 s each on 16 vCPUs, summing to 18 min.", "HSE06 single point (20 atoms, 30 k-points, spin-polarised): 88 s on 16 vCPUs (Intel Xeon).", "HSE06 DFPT permittivity and Born charges with their ground state (20 atoms, 30 k-points, further k-points of its own for the field's response, spin-polarised): 5.4 min on 32 vCPUs (Intel Xeon).", "Together these used 11 vCPU-hours."]}}